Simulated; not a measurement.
{"formula": "W2CoIr5", "space_group": "Amm2", "property": "relaxed structure and formation energy", "method": {"name": "r²SCAN", "program": "dft", "known_error": "On magnetic metals in our tests, it missed measured formation enthalpies by 0.08 eV per atom and volumes by 2% on average. Its competing phases and elements may have used any of our builds. Put on one zero, their energies agreed within 0.13 meV per atom in nine of ten, but about one magnetic run in fifty ended in another state."}, "notes": ["A learned potential took the relaxation's first steps, and DFT finished it. No distortion of lower symmetry was looked for, except any that an order of spins or orbitals brings, so the crystal may be unstable against one.", "The values with spin–orbit coupling rest on a further run, with no atom moved and the spins started along c. All the others leave it out.", "The hull is built from a list of measured and predicted phases of these elements, in the same method. Most of those were relaxed by a learned potential and then loosely by DFT, which in a few left the potential's cell as it was.", "In our tests the cohesive energies of 22 transition metals missed by 0.4 eV per atom on average, and a compound carries its elements' errors in proportion.", "The states at the Fermi level are averaged over about 0.1 eV.", "A label such as W1 counts that element's sites, in the structure's order.", "The formation energy is relative to bcc W, ferromagnetic fcc Co (lower in r²SCAN than its usual form) and fcc Ir.", "Our list of phases has no other structure of this formula, so none was compared.", "r²SCAN puts the magnetic metals Cr, Fe and Co too low in energy beside many of their compounds, so one that has been made can seem unstable, most of all where that element is among its competing phases. In our tests, the formation energies of CoSb, Co₂P, Zr₂Co, HfCo₂, FeGe, FeSi and Cr₃Si lay about 0.1 to 0.2 eV per atom above measured ones, but those of Pt's alloys with Cr or Fe (CrPt₃, FePt, FePt₃ and Fe₃Pt) lay about as far below.", "r²SCAN can give a metal moments that are too large, or that the real one lacks, and can choose the wrong order."], "structure": {"cell": {"a": 4.364, "b": 5.468, "c": 9.454}, "sites": [["W", "2a", 0, 0, 0], ["W", "2b", 0.5, 0, 0.3375], ["Co", "2a", 0, 0, 0.5002], ["Ir", "2b", 0.5, 0, 0.8307], ["Ir", "4d", 0, 0.2485, 0.7522], ["Ir", "4e", 0.5, 0.2467, 0.5793]], "relaxed_in": "r²SCAN", "before_relaxation": {"source": "a calculated one from the Open Quantum Materials Database", "space_group": "Amm2", "cell": {"a": 4.379, "b": 5.498, "c": 9.513}, "sites": [["W", "2a", 0, 0, 0], ["W", "2b", 0.5, 0, 0.3365], ["Co", "2a", 0, 0, 0.4982], ["Ir", "2b", 0.5, 0, 0.8309], ["Ir", "4d", 0, 0.2488, 0.7501], ["Ir", "4e", 0.5, 0.244, 0.5797]]}}, "values": {"formation_energy_eV_per_atom": -0.304, "energy_above_hull_meV_per_atom": 18, "cohesive_energy_eV_per_atom": 7.34, "band_gap_eV": 0.0, "states_at_fermi_level_per_eV_per_atom": 0.6, "unenhanced_sommerfeld_coefficient_mJ_per_K2_per_mol_of_atoms": 1.42, "density_g_per_cm3": 20.43, "volume_Å3_per_atom": 14.1, "magnetic_order": "antiferromagnetic", "kind_of_order_is_decided_in_this_method": true, "net_moment_μB_per_formula_unit": 0.0, "formation_energy_with_spin_orbit_eV_per_atom": -0.299, "band_gap_with_spin_orbit_eV": 0.0, "states_at_fermi_level_with_spin_orbit_per_eV_per_atom": 0.6, "dimensions_of_bonding": 3, "is_polar": true, "nearest_neighbours_Å": {"W–Ir": 2.65, "W–Co": 2.67, "Ir–Ir": 2.68}, "neighbours": {"W1": "10 Ir (4 at 2.69, 4 at 2.71 and 2 at 2.75 Å) and 2 Co at 2.73 Å [anticuboctahedron]", "W2": "10 Ir at 2.65 to 2.81 Å and 2 Co at 2.67 Å [anticuboctahedron]", "Co": "4 W (2 at 2.67 and 2 at 2.73 Å) and 8 Ir (4 at 2.67, 2 at 2.72 and 2 at 2.74 Å) [anticuboctahedron]", "Ir1": "8 Ir (4 at 2.68 and 4 at 2.73 Å) and 4 W (2 at 2.71 and 2 at 2.73 Å) [anticuboctahedron]", "Ir2": "6 Ir at 2.68 to 2.75 Å, 4 W (2 at 2.70, 1 at 2.71 and 1 at 2.75 Å) and 2 Co at 2.72 and 2.74 Å [anticuboctahedron]", "Ir3": "4 W (1 at 2.65, 2 at 2.69 and 1 at 2.81 Å), 2 Co at 2.67 Å and 6 Ir (1 at 2.70, 4 at 2.73 and 1 at 2.77 Å) [anticuboctahedron]"}, "shortest_distances_of_other_pairs_Å": {"W–W": 3.82}, "lowest_mixture_of_other_formulas": [{"formula": "WIr3", "space_group": "P6_3/mmc", "share_of_atoms": 0.5, "formation_energy_eV_per_atom": -0.367, "structure_is_from": "the Materials Project"}, {"formula": "WIr2", "space_group": "Pnma", "share_of_atoms": 0.375, "formation_energy_eV_per_atom": -0.367, "structure_is_from": "Alexandria"}, {"formula": "Co", "share_of_atoms": 0.125}], "energy_above_that_mixture_meV_per_atom": 18}, "run_times": {"relaxation_and_ground_state": ["The learned potential PET-OMat, first guess at the structure, which DFT may not use (8 atoms): 12 s on 4 vCPUs (AMD EPYC).", "r²SCAN single point, 7 runs (8 atoms): from 13 s (96 k-points, spin-polarised) to 30 s (490 k-points, spin-polarised, light settings) on 4 vCPUs (AMD EPYC), summing to 2.7 min.", "r²SCAN single point, 10 runs (spin-polarised): from 20 s (16 atoms, 245 k-points, light settings) to 1.7 min (32 atoms, 128 k-points, light settings) on 16 vCPUs (AMD EPYC), summing to 6.3 min.", "r²SCAN relaxation, 4 runs (spin-polarised): from 28 s (8 atoms, 320 k-points, 6 steps) to 44 s (16 atoms, 180 k-points, 5 steps) on 16 vCPUs (AMD EPYC), summing to 2.6 min.", "r²SCAN single point with band energies (16 atoms, 500 k-points, bands at 192 k-points, spin-polarised): 81 s on 16 vCPUs (AMD EPYC).", "r²SCAN single point with density of states (16 atoms, 108 k-points, 864-point k-mesh for the density of states, spin-polarised): 38 s on 16 vCPUs (AMD EPYC).", "r²SCAN+SOC single point with density of states (16 atoms, 108 k-points, 864-point k-mesh for the density of states): 1.8 min on 16 vCPUs (AMD EPYC).", "Together these used 3.6 vCPU-hours."]}}